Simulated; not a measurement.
{"reaction": "[Ga(NH₂OH)(H₂O)₅]³⁺ + NH₂OH ⇌ [Ga(NH₂OH)₂(H₂O)₄]³⁺ + H₂O", "what": "Binding of NH₂OH, to give Ga(III) with 2 × hydroxylamine, at a net charge of +3", "ligand": {"name": "hydroxylamine", "as_a_neutral_molecule": "NH₂OH", "SMILES_without_its_movable_protons,_and_with_its_donors_numbered": "[NH2:1][O-:2]"}, "about": "An equilibrium in water at 25 °C and infinite dilution, of the sort that decides what wet etches, cleans and polishes dissolve and keep in solution. A complex here has one central atom, and is given in its lowest form found, with whatever number of bound waters that has. Ions and ligands are crossed to fill series, so many of these species would really precipitate, polymerise or react further, or form too slowly to be seen, and none of that is considered.", "series": ["Binding of NH₂OH, to give M(III) with 2 × hydroxylamine, at a net charge of +3", "Binding of L, with a charge of 0, to give Ga(III) with 2 × L, at a net charge of +3", "Binding of NH₂OH, to give Ga(III) with n × hydroxylamine, at a net charge of +3"], "method": {"solvent": "There are two models of the water, both inside a continuum. The fuller one gives each solute 12 explicit outer waters, beyond any that are bound to its centre. The other has no outer waters. The continuum has no hydrogen bonds, and hydrates small or highly charged ions too weakly, so without outer waters a reaction that neutralises charge is often too favourable by many powers of ten.", "structures": "The learned potential OrbMol-v2, with a cheap continuum and corrections from DFT, searched the number of bound waters, the donors, the protons' places, the shape and the conformation. The lowest forms were then relaxed in B3LYP-D4 by PySCF, in C-PCM water with SMD's radii, with def2-SVP on H to F, def2-TZVP on heavier atoms (less the main groups' f functions), and diffuse functions on N, chalcogens and halogens. They were ranked by their free energy in ωB97M-V, the main method, less 8 kJ/mol for each bound water, which is our estimate of its gain from outer waters. The lowest was given outer waters, as were any close second and any likely form with one or two more bound waters, which may last only among outer ones. The lowest of those was then taken, by that method and the potential's vibrations, or by DFT's own where those were in doubt. It's used in every method. The model with no outer waters uses the form from which that cluster was begun, which needn't be its own lowest. Except under its clusters, a species is described below as it is with no outer waters.", "outer_waters": "The learned potential searched about 250 arrangements of the outer waters on that form, and B3LYP-D4 relaxed the whole of the likeliest cluster in which the solute keeps its protons and ligands. Its vibrations are from one-sided differences of DFT's forces, less the potential's estimate of their anharmonic error. A solute X has the chemical potential of X(H₂O)₁₂, less that of (H₂O)₁₂ at a twelfth of the liquid's concentration. One minimum so stands for the liquid's many arrangements. Bound waters may come off as it relaxes, which leaves more than 12 outer ones, and those further ones are subtracted at water's own chemical potential. The solute's conformation isn't searched again among the waters, so it may keep an inner hydrogen bond that they would really open. A free ligand, or an ion with only water's ligands, usually has the mean of two or three independent searches. Any CCSD(T) value with outer waters is ωB97M-V's, plus what CCSD(T) changes in the reaction without them, in which each proton is for this counted as H₃O⁺ less H₂O. There is none if a species has another form among the waters.", "free_energies": "All methods share the terms for nuclear motion: a rigid rotor with B3LYP-D4's unscaled harmonic vibrations, from differences of its forces, with Grimme's free-rotor entropy for modes under about 100 cm⁻¹. Small imaginary wavenumbers, which waters' nearly free turns often give, count as real. The terms include the spin's multiplicity and the symmetry number, which for a complex and its clusters is that of its donors on the nearest ideal polyhedron, halved if it's chiral and its ligand isn't. A linear complex has the whole molecule's, if that is larger. Other forms, conformers and orbital degeneracy aren't counted. Solutes are at 1 mol/L, and water is the pure liquid.", "energies": "Final energies are single points by PySCF, in the def2-TZVPD basis with density fitting, in SMD's continuum of water at 25 °C, with SMD18's radii for Br and I and at least 2 Å for each metal. Elements past Kr have def2's scalar-relativistic core potentials, and there is no other relativity, no spin–orbit coupling and no counterpoise correction. The second continuum is C-PCM, with 1.2 times the van der Waals radii (1.32 Å for H, and at least 2.4 Å for metals) and no surface tensions. The values in a vacuum are on the same structures. There most ions with two or more negative charges don't bind their last electrons, which only the basis holds in. CCSD(T) is a composite estimate of its basis limit in a vacuum, with ωB97M-V's solvation energy added: Hartree–Fock in quadruple zeta, MP2's correlation extrapolated from triple and quadruple zeta (both by PySCF), and Psi4's DLPNO-CCSD(T) less its local MP2 in triple zeta, with its normal cut-offs, but for a tight one on pairs and looser ones on triples. The bases are jun-cc-pV(n+d)Z for H, B to F and Al to Cl, cc-pwCVnZ for the d block, and aug-cc-pwCVnZ less its highest diffuse shell for the heavier p block, with core potentials from Cu on. The d block's outer cores and the heavier p block's d shells are correlated, and other cores are frozen. On 14 small reactions of ours, the local approximation was 0.014 eV (0.6% of their mean size) from canonical CCSD(T) on average, and at most 0.04 eV (3%), and bound every complex a little too weakly.", "water": "With outer waters, a water molecule's chemical potential is the step from (H₂O)₁₂ to (H₂O)₁₃, by the means of about 16 searches of each. Without them, it's that of one molecule in the continuum, at 55.34 mol/L.", "properties": "Charges, spins and Wiberg's bond orders are of ωB97M-V's orbitals in SMD, in intrinsic atomic orbitals that are built on the free atoms' Hartree–Fock orbitals. The frontier levels are that calculation's too, where the lowest empty one is often a diffuse state, and the dipole is about the centre of mass.", "tests": "Of 464 species that were searched again with twice the starts, 13 came out over 14 kJ/mol lower with outer waters, which is 2.5 powers of ten in a constant, and 13 as much higher. The largest fall was 25 kJ/mol. Of 925 searches of outer waters on ions that had several, 1 ended over 25 kJ/mol above their middle one, or the lower of two. Such a stray is left out, but wouldn't be noticed in a complex with a ligand, which nearly always has only one. In 189 reactions with no outer waters, ωB97M-V/def2-QZVPPD was 2.9 kJ/mol from the main method on average (4.2% of their free energies' mean size). In 189 reactions with no outer waters, ωB97M-V by Psi4 was 0.9 kJ/mol from the main method on average (1.3% of their free energies' mean size).", "runs": "The runs below include those on rival forms, whose warnings needn't apply to the forms that are used."}, "results": [{"model": "with 12 outer waters", "equation": "[Ga(NH₂OH)(H₂O)₅]³⁺ + NH₂OH ⇌ [Ga(NH₂OH)₂(H₂O)₄]³⁺ + H₂O", "known_error": "Against 553 binding constants that were measured, or follow from measured constants, ωB97M-V's values with 12 outer waters were 2.5 powers of ten off on average (50% of their mean size), with a mean error of +1.8. The other methods' average misses were: PBE0-D3(BJ) 3.3, r²SCAN-D4 2.9, CCSD(T) 2.5 (on 131). Between like-charged cases that differ only in the ion or the ligand, the 2741 changes were off by 67% of their measured mean size, and 92% of the 1754 of a power of ten or more had the right sign. Within one oxidation state, the 2708 changes were off by 67% of their measured mean size, and 92% of the 1736 of a power of ten or more had the right sign. The check of ωB97M-V, whose marks were 2 powers of ten, 50% and 85%, was missed. For the 270 with a ligand that we class, like this one, as binding by one donor, the mean error was +0.3, with a standard deviation of 1.9. For the 7 with this ion, the mean error was +3.3, with a standard deviation of 3.2. Too few have this case's charges or this ligand to give an error for those.", "scatter": "Independent searches of one solute's outer waters scatter by about 6 kJ/mol, which here is a standard deviation of about 1.5 in the value.", "log₁₀ K of binding": {"ωB97M-V": 5.1, "PBE0-D3(BJ)": 6.6, "r²SCAN-D4": 6.3, "CCSD(T)": 5.6}, "agreement": "The 4 methods agree in sign, and span 1.5, or 29% of ωB97M-V's value. They share the structures and the model of the water, whose errors aren't in that spread."}, {"model": "with no outer waters", "equation": "[Ga(NH₂OH)(H₂O)₅]³⁺ + NH₂OH ⇌ [Ga(NH₂OH)₂(H₂O)₄]³⁺ + H₂O", "known_error": "Against 553 binding constants that were measured, or follow from measured constants, ωB97M-V's values with no outer waters were 9.3 powers of ten off on average (185% of their mean size), with a mean error of +9.3. The other methods' average misses were: PBE0-D3(BJ) 10.0, r²SCAN-D4 10.1, LC-ωPBE-D3(BJ) 10.4, CCSD(T) 9.1 (on 188). Between like-charged cases that differ only in the ion or the ligand, the 2741 changes were off by 121% of their measured mean size, and 93% of the 1754 of a power of ten or more had the right sign. Within one oxidation state, the 2708 changes were off by 120% of their measured mean size, and 93% of the 1736 of a power of ten or more had the right sign. The check of ωB97M-V, whose marks were 2 powers of ten, 50% and 85%, was missed. For the 270 with a ligand that we class, like this one, as binding by one donor, the mean error was +6.9, with a standard deviation of 5.1. For the 7 with this ion, the mean error was +16.2, with a standard deviation of 8.6. Too few have this case's charges or this ligand to give an error for those.", "log₁₀ K of binding": {"ωB97M-V": 5.1, "PBE0-D3(BJ)": 5.8, "r²SCAN-D4": 5.8, "LC-ωPBE-D3(BJ)": 5.8, "CCSD(T)": 5.5}, "agreement": "The 5 methods agree in sign, and span 0.7, or 14% of ωB97M-V's value. They share the structures and the model of the water, whose errors aren't in that spread.", "in_another_continuum": {"ωB97M-V in C-PCM": 7.4}}], "free_energy's_parts_kJ_per_mol": {"ωB97M-V energy in a vacuum": -99.1, "ωB97M-V SMD solvation": 52.5, "B3LYP-D4 nuclear motion, with spin and symmetry": 17.7, "total with no outer waters": -28.9, "ωB97M-V change to the model with outer waters": -0.4, "total with 12 outer waters": -29.3}, "species": [{"species": "[Ga(NH₂OH)(H₂O)₅]³⁺", "spin": "singlet", "coordination_number": 6, "shape": "octahedral", "opposite_each_other": ["H₂O and H₂O", "H₂O and H₂O", "H₂O and O on N of NH₂OH"], "bonds_to_the_centre": [{"donor": "O on N of NH₂OH", "B3LYP-D4_lengths_Å": [1.917], "ωB97M-V_bond_orders": [0.54]}, {"donor": "H₂O", "B3LYP-D4_lengths_Å": [2.009, 2.011, 2.012, 2.023, 2.027], "ωB97M-V_bond_orders": [0.39, 0.39, 0.39, 0.38, 0.38]}], "ωB97M-V_charges_e": {"Ga": 1.4, "NH₂OH": 0.35, "H₂O, on average": 0.25}, "the_ligands'_movable_protons_are_on": {"amine N": 1}, "most_positive_proton": {"on": "O", "ωB97M-V_charge_e": 0.457, "B3LYP-D4_bond_length_Å": 0.974}, "ωB97M-V_levels_eV": {"highest filled": -11.622, "lowest empty": 0.106}, "ωB97M-V_dipole_D": 4.79, "ωB97M-V_SMD_solvation_energy_kJ_per_mol": -1905.3, "CCSD_T1_diagnostic": 0.0104, "B3LYP-D4_zero_point_energy_kJ_per_mol": 449.8, "symmetry_number": 4, "searched": {"relaxations by the learned potential": 528, "constitutions ranked by DFT": 27, "forms that DFT began to relax": 8}, "its_clusters_with_outer_waters": [{"hydrogen_bonds_given_to_the_outer_waters": 11, "hydrogen_bonds_taken_from_them": 3, "ωB97M-V_charge_on_them_e": 0.85, "B3LYP-D4_bonds_to_the_centre_Å": {"O on N of NH₂OH": [1.984], "H₂O": [1.975, 1.987, 2.009, 2.022, 2.027]}, "ωB97M-V_chemical_potential_less_that_with_no_outer_waters_kJ_per_mol": -78.7}]}, {"species": "NH₂OH", "spin": "singlet", "the_ligands'_movable_protons_are_on": {"O on N": 1}, "most_positive_proton": {"on": "O", "ωB97M-V_charge_e": 0.421, "B3LYP-D4_bond_length_Å": 0.969}, "ωB97M-V_most_negative_donor's_charge_e": -0.55, "ωB97M-V_levels_eV": {"highest filled": -10.035, "lowest empty": 1.509}, "ωB97M-V_dipole_D": 0.78, "ωB97M-V_SMD_solvation_energy_kJ_per_mol": -21.9, "CCSD_T1_diagnostic": 0.0104, "B3LYP-D4_zero_point_energy_kJ_per_mol": 104.1, "symmetry_number": 1, "searched": {"relaxations by the learned potential": 132, "constitutions ranked by DFT": 2, "forms that DFT began to relax": 3}, "its_clusters_with_outer_waters": [{"hydrogen_bonds_given_to_the_outer_waters": 2, "hydrogen_bonds_taken_from_them": 2, "ωB97M-V_charge_on_them_e": -0.06, "ωB97M-V_chemical_potential_less_that_with_no_outer_waters_kJ_per_mol": 6.5}, {"hydrogen_bonds_given_to_the_outer_waters": 2, "hydrogen_bonds_taken_from_them": 2, "ωB97M-V_charge_on_them_e": -0.05, "ωB97M-V_chemical_potential_less_that_with_no_outer_waters_kJ_per_mol": 9.8}, {"hydrogen_bonds_given_to_the_outer_waters": 1, "hydrogen_bonds_taken_from_them": 2, "ωB97M-V_charge_on_them_e": -0.06, "ωB97M-V_chemical_potential_less_that_with_no_outer_waters_kJ_per_mol": 15.2}]}, {"species": "[Ga(NH₂OH)₂(H₂O)₄]³⁺", "spin": "singlet", "coordination_number": 6, "shape": "octahedral", "opposite_each_other": ["H₂O and H₂O", "H₂O and O on N of NH₂OH", "H₂O and O on N of NH₂OH"], "bonds_to_the_centre": [{"donor": "O on N of NH₂OH", "B3LYP-D4_lengths_Å": [1.927, 1.932], "ωB97M-V_bond_orders": [0.52, 0.52]}, {"donor": "H₂O", "B3LYP-D4_lengths_Å": [2.021, 2.026, 2.039, 2.051], "ωB97M-V_bond_orders": [0.38, 0.37, 0.36, 0.36]}], "ωB97M-V_charges_e": {"Ga": 1.35, "NH₂OH, on average": 0.34, "H₂O, on average": 0.24}, "the_ligands'_movable_protons_are_on": {"amine N": 2}, "most_positive_proton": {"on": "O", "ωB97M-V_charge_e": 0.456, "B3LYP-D4_bond_length_Å": 0.974}, "ωB97M-V_levels_eV": {"highest filled": -11.424, "lowest empty": 0.182}, "ωB97M-V_dipole_D": 9.01, "ωB97M-V_SMD_solvation_energy_kJ_per_mol": -1843.9, "CCSD_T1_diagnostic": 0.0109, "B3LYP-D4_zero_point_energy_kJ_per_mol": 499.9, "symmetry_number": 2, "searched": {"relaxations by the learned potential": 660, "constitutions ranked by DFT": 49, "forms that DFT began to relax": 9}, "B3LYP-D4_harmonic_wavenumbers_cm⁻¹": "11 70 84 99 108 125 134 151 156 165 167 174 196 209 214 220 252 282 291 324 350 386 411 457 468 480 489 497 510 722 725 734 738 1077 1088 1193 1198 1212 1218 1529 1535 1569 1572 1582 1585 1589 1592 1597 1605 3332 3341 3413 3418 3450 3458 3713 3715 3719 3722 3788 3789 3792 3793", "B3LYP-D4_atoms_Å": "Ga 0.000 0.000 0.000; N -1.767 -0.952 2.096; O -1.666 -0.624 0.754; H -2.697 -0.676 2.447; H -1.049 -0.467 2.664; N -1.246 -1.662 -1.899; O -0.636 -0.422 -1.769; H -1.965 -1.809 -1.169; H -1.702 -1.716 -2.822; O 0.721 0.443 1.855; O -0.671 1.910 -0.062; O 1.705 0.726 -0.807; O 0.890 -1.840 0.174; H -0.295 2.477 -0.759; H 2.474 0.819 -0.218; H 1.543 0.001 2.134; H 1.852 -1.870 0.031; H -1.658 -1.969 2.240; H 2.018 0.278 -1.614; H 0.711 -2.376 0.966; H -0.561 -2.434 -1.832; H 0.814 1.387 2.077; H -1.639 2.002 -0.118", "its_clusters_with_outer_waters": [{"hydrogen_bonds_given_to_the_outer_waters": 11, "hydrogen_bonds_taken_from_them": 3, "ωB97M-V_charge_on_them_e": 0.75, "B3LYP-D4_bonds_to_the_centre_Å": {"O on N of NH₂OH": [1.959, 1.994], "H₂O": [1.984, 2.008, 2.029, 2.045]}, "ωB97M-V_chemical_potential_less_that_with_no_outer_waters_kJ_per_mol": -77.7}], "the_first_cluster's_B3LYP-D4_atoms_Å": "Ga 0.000 0.000 0.000; N -2.294 -0.093 1.819; O -1.930 0.101 0.493; H -3.206 0.352 1.993; H -1.592 0.329 2.451; N -1.827 -1.165 -1.919; O -0.553 -0.609 -1.778; H -2.324 -1.120 -1.013; H -2.364 -0.587 -2.608; O 0.462 0.657 1.840; O -0.064 1.941 -0.588; O 1.924 -0.121 -0.467; O 0.193 -1.924 0.664; H 0.481 2.170 -1.392; H 2.443 0.731 -0.512; H 0.938 -0.024 2.393; H 0.574 -2.538 -0.026; H -2.363 -1.122 2.009; H 2.187 -0.666 -1.261; H -0.634 -2.358 1.024; H -1.741 -2.161 -2.220; H 1.035 1.487 1.842; H -0.991 2.221 -0.795; O 0.883 0.126 -3.893; H 0.440 0.027 -4.749; H 0.223 -0.147 -3.198; O 2.078 2.729 1.812; H 1.637 3.592 1.835; H 2.504 2.676 0.925; O 1.453 2.508 -2.729; H 1.204 3.285 -3.253; H 1.286 1.714 -3.299; O 1.564 -1.435 3.080; H 2.533 -1.462 3.081; H 1.294 -1.918 2.272; O 2.559 -1.572 -2.619; H 3.487 -1.608 -2.897; H 2.076 -1.032 -3.292; O -3.211 -4.159 -0.365; H -4.009 -3.736 -0.718; H -2.552 -4.119 -1.099; O -2.068 -2.862 1.678; H -2.551 -3.349 0.953; H -2.001 -3.474 2.426; O 3.190 2.211 -0.664; H 2.738 2.474 -1.500; H 4.142 2.226 -0.843; O -1.284 -3.893 -2.320; H -1.277 -4.390 -3.152; H -0.348 -3.864 -2.000; O -2.971 0.884 -3.445; H -2.997 1.459 -2.645; H -3.892 0.811 -3.737; O 1.186 -3.494 -1.255; H 1.747 -2.898 -1.811; H 1.754 -4.234 -0.990; O -2.723 2.205 -1.027; H -3.276 2.909 -0.656; H -2.726 1.468 -0.370"}], "run_times": ["a search by a learned potential (OrbMol-v2, with a cheap continuum), with single points by B3LYP-D4 in C-PCM water in PySCF, 3 runs (3 to 24 atoms): 18 to 345 s each on 8 vCPUs (AMD EPYC).", "relaxation of the likeliest forms by B3LYP-D4 in C-PCM water, in PySCF, 2 runs (21 to 23 atoms): 441 to 774 s each on 8 vCPUs (AMD EPYC, Intel Xeon).", "a search by a learned potential (OrbMol-v2, with a cheap continuum), with single points and forces by B3LYP-D4 in C-PCM water in PySCF, 2 runs (21 atoms): 369 to 482 s each on 8 vCPUs (AMD EPYC).", "relaxation of the likeliest forms by B3LYP-D4 in C-PCM water, in PySCF, 2 runs (3 to 5 atoms): 17 to 33 s each on 4 vCPUs (AMD EPYC).", "vibrations by B3LYP-D4 in C-PCM water, in PySCF, 2 runs (3 to 5 atoms): 5 to 11 s each on 4 vCPUs (AMD EPYC).", "def2-TZVPD single points in PySCF, in four functionals in SMD water, and in ωB97M-V also in C-PCM and a vacuum, 11 runs (3 to 23 atoms): 11 to 788 s each on 4 vCPUs (AMD EPYC, Intel Xeon).", "vibrations by B3LYP-D4 in C-PCM water, in PySCF, 2 runs (21 to 23 atoms): 354 to 548 s each on 16 vCPUs (AMD EPYC).", "a search of outer waters by a learned potential (OrbMol-v2, with a cheap continuum), 5 runs (41 to 59 atoms): 557 to 1,171 s each on 32 vCPUs (AMD EPYC).", "relaxation with outer waters by B3LYP-D4 in C-PCM water, in PySCF, 5 runs (41 to 59 atoms): 406 to 769 s each on 16 vCPUs (AMD EPYC, Intel Xeon).", "vibrations with outer waters by B3LYP-D4 in C-PCM water, in PySCF, 8 runs (41 to 59 atoms): 809 to 2,842 s each on 32 vCPUs (AMD EPYC, Intel Xeon).", "def2-TZVPD single points in PySCF, in three functionals in SMD water, 2 runs (57 to 59 atoms): 698 to 778 s each on 32 vCPUs (AMD EPYC).", "def2-TZVPD single points in PySCF, in three functionals in SMD water, 3 runs (41 atoms): 702 to 901 s each on 8 vCPUs (AMD EPYC, Intel Xeon).", "a search by a learned potential (OrbMol-v2, with a cheap continuum), with single points by B3LYP-D4 in C-PCM water in PySCF (26 atoms): 250 s on 16 vCPUs (Intel Xeon).", "a search by a learned potential (OrbMol-v2, with a cheap continuum), with single points and forces by B3LYP-D4 in C-PCM water in PySCF, 2 runs (26 atoms): 304 to 453 s each on 16 vCPUs (AMD EPYC, Intel Xeon)."]}